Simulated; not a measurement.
{"formula": "Tl2HgMnCl6", "space_group": "C2/m", "property": "altermagnetism and spin splitting", "method": {"name": "r²SCAN+U+rVV10 (U = 1.7 eV on Mn)", "program": "dft", "known_error": "Its classing of a given order agreed with a second analysis for all 137 antiferromagnets in our tests, so it is as sure as the calculated order and structure."}, "notes": ["In the calculated order, spins are opposed in all of the Mn–Mn pairs at 7.08 Å and in none at 7.15 Å. The real crystal's pattern can be another.", "The values leave out spin–orbit coupling.", "The remaining notes are on the crystal's structure and ground state.", "In our tests on five chlorides and bromides, the gap in r²SCAN with a U was up to 1.5 eV too narrow.", "r²SCAN+U+rVV10 can choose the wrong magnetic order, or give one to a crystal that really has none."], "values": {"is_altermagnet": false, "largest_spin_moment_within_a_sphere_μB": 4.44}, "structure": {"cell": {"a": 12.231, "b": 7.146, "c": 7.4, "beta": 126}, "sites": [["Tl", "4i", 0.2473, 0, 0.7354], ["Hg", "2a", 0, 0, 0], ["Mn", "2d", 0, 0.5, 0.5], ["Cl", "4i", 0.2534, 0, 0.1747], ["Cl", "8j", 0.0434, 0.2562, 0.306]], "relaxed_in": "r²SCAN+U+rVV10 (U = 1.7 eV on Mn)", "starting_structure": "a calculated one from the Open Quantum Materials Database"}, "ground_state": {"method": "r²SCAN+U+rVV10", "program": "dft", "energy_above_hull_meV_per_atom": 31, "magnetic_order": "antiferromagnetic"}, "notes_on_the_results": {"notes": ["It isn't an altermagnet, since a translation takes one spin's atoms to the other's, which makes the two spins' bands the same at every k-point. None of the orders that were searched is one."]}}